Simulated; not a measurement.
{"formula": "CaIn2Ge", "space_group": "P4/mmm", "property": "orbital make-up of the electronic states", "method": {"name": "r²SCAN, with Löwdin's projections of the states", "program": "our DFT code", "known_error": "In our tests on 61 crystals, our DFT code and VASP agreed within 0.05 eV on a centre and 1 point on a share nine times in ten, but another choice of orbitals often changes a share by 10 to 60% of itself, and typically moves a centre by 0.1 eV, or by 0.3 for an early metal's d and 0.7 for a metal's p."}, "notes": ["Our DFT code projects the states on free atoms' orbitals, made orthogonal by Löwdin's method, and our own script averages over energy, so counts and shares are approximate.", "A shell's centre is the mean energy of the middle 80% of its filled states, over all its element's atoms, and its marks are the means around their 10% and 90% points. Its count includes its share of the bonds, so a formally empty shell has one too.", "Energies are from the Fermi level, and states are counted down to −17 eV. A shell may have gaps between its marks, so its centre is a mean and needn't be a level. Weight in a distant band can pull a mark far out, and the centre too.", "Densities of states are of both spins, and are converged to about 5%, except beside narrow peaks and in dips. Those at the Fermi level are averaged over about 0.1 eV, so beside a steep edge they take in its tail.", "The rest of the states lies in shells that aren't named, such as most elements' outer s, or in no orbital, as between the atoms. Most metals' empty p shells aren't projected on, so their neighbours' counts and shares take in part of that weight.", "The empty d shell of Ca is projected on for the shares, and not for the counts.", "The d shell of Ca is wide enough to take in part of the neighbours' states, so its weight at the Fermi level can be too high.", "These states are calculated without spin–orbit coupling, which would split In 5p."], "values": {"filled_shells": {"In 5s": {"electrons_per_atom": 1.3, "centre_eV": -5.16, "lower_mark_eV": -8.4, "upper_mark_eV": -1.4}, "In 5p": {"electrons_per_atom": 2.1, "centre_eV": -3.14, "lower_mark_eV": -8.2, "upper_mark_eV": -0.6}, "Ge 4s": {"electrons_per_atom": 1.7, "centre_eV": -7.71, "lower_mark_eV": -9.5, "upper_mark_eV": -2.9}, "Ge 4p": {"electrons_per_atom": 2.9, "centre_eV": -2.23, "lower_mark_eV": -5.7, "upper_mark_eV": -0.5}}, "states_at_the_fermi_level_per_eV_per_atom": 0.42, "mean_states_per_eV_per_atom_in_ranges_from_the_fermi_level": {"−1.5 to 0 eV": 0.47, "−0.3 to 0 eV": 0.4, "0 to 0.3 eV": 0.39, "0 to 1.5 eV": 0.41}, "shares_at_the_fermi_level_percent": {"In 5p": 35, "Ge 4p": 26, "Ca 3d": 20, "In 5s": 12, "Ge 4s": 4, "the rest": 3}, "states_at_the_fermi_level_per_eV_per_atom_of_its_element": {"Ca 3d": 0.34, "In 5s": 0.099, "In 5p": 0.29, "Ge 4s": 0.064, "Ge 4p": 0.43}}, "structure": {"cell": {"a": 4.422, "c": 4.874}, "sites": [["Ca", "1a", 0, 0, 0], ["In", "2e", 0, 0.5, 0.5], ["Ge", "1c", 0.5, 0.5, 0]], "relaxed_in": "r²SCAN", "starting_structure": "a calculated one from the Alexandria database"}, "ground_state": {"method": "r²SCAN", "program": "our DFT code", "energy_above_hull_meV_per_atom": 118, "magnetic_order": "none"}, "notes_on_the_results": {"notes": ["Within 1.5 eV of the Fermi level the density of states, per eV and atom and averaged over about 0.1 eV, is highest (0.58) at −1.30 eV. Within 1.5 eV of the Fermi level it is lowest (0.36) at +0.35 eV."]}, "run_times": {"this_property": ["Our DFT code, r²SCAN single point with density of states, 2 runs (4 atoms, 448 k-points, 3,150-point k-mesh for the density of states): 21 to 24 s each on 4 vCPUs (AMD EPYC).", "Of these, the runs added for the analysis of the shells (methods run: r²SCAN) used 84 vCPU-seconds.", "Of these, the runs added for the analysis of the Fermi level (methods run: r²SCAN) used 96 vCPU-seconds.", "A calculation may also rest on runs that weren't added for it."]}}